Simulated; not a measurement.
{"formula": "Ba3TiTa2O9", "space_group": "P-1", "property": "orbital make-up of the electronic states", "method": {"name": "r²SCAN+U (U = 1.4 eV on Ti), with Löwdin's projections of the states", "program": "our DFT code", "known_error": "In our tests on eleven compounds of Cr to Ni, VASP's U, which acts on other orbitals than our DFT code's, gave the d states 1 to 9 points more of the valence edge, in one made the lowest empty state another band's, and moved the d states' centre up by up to 0.4 eV and the anion's p down by up to 0.6 in the five where those were compared, while another choice of orbitals often changes a share by 10 to 60% of itself."}, "notes": ["Our DFT code projects the states on free atoms' orbitals, made orthogonal by Löwdin's method, and our own script averages over energy, so counts and shares are approximate.", "A shell's centre is the mean energy of the middle 80% of its filled states, over all its element's atoms, and its marks are the means around their 10% and 90% points. Its count includes its share of the bonds, so a formally empty shell has one too.", "What a shell has below the lowest energy that is counted, as in the 2s bands of N, O and F, is left out, so its count can be short.", "Energies are from the Fermi level, and states are counted down to −12 eV, or −17 for Ba 5p. A shell may have gaps between its marks, so its centre is a mean and needn't be a level. Weight in a distant band can pull a mark far out, and the centre too.", "The U lowers the filled states of the shell that it acts on and raises the empty ones, so these figures depend on its size.", "Densities of states are of both spins, and are converged to about 5%, except beside narrow peaks and in dips. Those at the Fermi level are averaged over about 0.1 eV, so beside a steep edge they take in its tail.", "The rest of the states lies in shells that aren't named, such as most elements' outer s, or in no orbital, as between the atoms. Most metals' empty p shells aren't projected on, so their neighbours' counts and shares take in part of that weight.", "The empty d shell of Ba is projected on for the shares, and not for the counts.", "The d shell of Ba is wide enough to take in part of the neighbours' states, so its weight at the Fermi level can be too high.", "These states are calculated without spin–orbit coupling, which would split Ba 5p and Ta 5d.", "The remaining notes are on the crystal's structure and ground state.", "r²SCAN+U can choose the wrong magnetic order, or give one to a crystal that really has none.", "A U can give moments to a compound with one d electron that really has none, as it does the metal SrVO₃, and VO₂, whose ions really pair.", "With a U, an order of the d orbitals can distort a crystal far more than it really does."], "caution": "Some of these results are doubtful; see the notes after them.", "values": {"filled_shells": {"Ba 5p": {"electrons_per_atom": 5.9, "centre_eV": -13.84, "lower_mark_eV": -14.1, "upper_mark_eV": -12.4}, "Ti 3d": {"electrons_per_atom": 2.4, "centre_eV": -2.38, "lower_mark_eV": -6.6, "upper_mark_eV": -0.1}, "Ta 5d": {"electrons_per_atom": 2.4, "centre_eV": -6.64, "lower_mark_eV": -7.9, "upper_mark_eV": -3.5}, "O 2p": {"electrons_per_atom": 5.0, "centre_eV": -5.44, "lower_mark_eV": -7.4, "upper_mark_eV": -4.0}}, "states_at_the_fermi_level_per_eV_per_atom": 0.035, "mean_states_per_eV_per_atom_in_ranges_from_the_fermi_level": {"−1.5 to 0 eV": 0.089, "−0.3 to 0 eV": 0.26, "0 to 0.3 eV": 0.024, "0 to 1.5 eV": 0.21}, "shares_at_the_fermi_level_percent": {"Ti 3d": 72, "Ta 5d": 14, "O 2p": 10, "Ba 5d": 2, "the rest": 1}, "states_at_the_fermi_level_per_eV_per_atom_of_its_element": {"Ba 5d": 0.003, "Ti 3d": 0.38, "Ta 5d": 0.037, "O 2p": 0.006}}, "structure": {"cell": {"a": 5.787, "b": 5.792, "c": 7.114, "alpha": 90.23, "beta": 90.3, "gamma": 119.65}, "sites": [["Ba", "1a", 0, 0, 0], ["Ba", "2i", 0.3349, 0.671, 0.3369], ["Ti", "1b", 0, 0, 0.5], ["Ta", "2i", 0.3327, 0.6654, 0.8265], ["O", "1c", 0, 0.5, 0], ["O", "1d", 0.5, 0, 0], ["O", "1e", 0.5, 0.5, 0], ["O", "2i", 0.1701, 0.3418, 0.6755], ["O", "2i", 0.17, 0.8271, 0.6744], ["O", "2i", 0.3465, 0.174, 0.3243]], "relaxed_in": "r²SCAN+U (U = 1.4 eV on Ti)", "starting_structure": "a calculated one from the Open Quantum Materials Database"}, "ground_state": {"method": "r²SCAN+U", "program": "our DFT code", "energy_above_hull_meV_per_atom": 3, "magnetic_order": "antiferromagnetic"}, "notes_on_the_results": {"notes": ["Averaged over about 0.1 eV, the curve that gives the ranges' means has 0.088 at its own Fermi level, so the figures at the Fermi level depend much on how the states are smeared and sampled.", "Within 1.5 eV of the Fermi level the density of states, per eV and atom and averaged over about 0.1 eV, is highest (0.45) at +0.95 eV. Unaveraged, it is under 0.002, as in a gap or a very light band, from about −3.59 to −0.69 eV.", "The remaining notes are on the crystal's structure and ground state.", "The crystal's structure is within 0.1 Å of space group P-3m1.", "The crystal's relaxation began in space group P-3m1 with 15 atoms in the primitive cell, and didn't keep that symmetry.", "Against the structure on which the magnetic orders were first compared, the lowest one's relaxation strains the crystal by up to 1.0% and shifts atoms by up to 0.06 Å.", "The electrons with a U may settle in several states, and this is the lowest that a search found in this cell.", "The crystal comes out as a metal with its U, which suits insulators: a U favours moments, and an order of charges or orbitals that would open a gap can be missed."]}, "run_times": {"this_property": ["Our DFT code, r²SCAN+U single point with density of states, 2 runs (30 atoms, 175 k-points, 832-point k-mesh for the density of states, spin-polarised): 5.1 to 5.5 min each on 16 vCPUs (AMD EPYC).", "Of these, the runs added for the analysis of the shells (methods run: r²SCAN+U) used 87 vCPU-minutes.", "Of these, the runs added for the analysis of the Fermi level (methods run: r²SCAN+U) used 82 vCPU-minutes.", "A calculation may also rest on runs that weren't added for it."]}}